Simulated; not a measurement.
{"formula": "Na3LiNp2O6", "space_group": "P-1", "property": "magnetic ground state among collinear orders", "method": {"name": "r²SCAN", "program": "dft", "known_error": "On compounds of Ce, Yb and the actinides in our tests, it told rightly whether a magnet has a net moment or is an antiferromagnet in 29 of 41, and gave moments to 30 of 43 that have no magnetic order."}, "notes": ["The moments are spins alone, and a site's is that within a sphere whose radius is about 0.4 of its atom's shortest bond.", "A label such as Np1 counts that element's sites, in the structure's order.", "The values with spin–orbit coupling rest on a further run, with no atom moved and the spins started along c. All the others leave it out. A small change in an actinide's spin doesn't show that the coupling matters little.", "A partly filled 5f shell has several states in r²SCAN, and a calculation can end in one that is up to 0.1 eV per atom above the lowest, with another gap and another ranking of the magnetic orders. An order of the 5f electrons can distort a crystal far more here than it really does: in our tests it strained a cubic one by 3.5%.", "The moments on neptunium are the spins alone, without the orbital moment, which opposes the spin and is usually as large or larger. The real moments on neptunium, and their order, may be quite different, or they may vanish.", "The fillings of the 5f orbitals in these states weren't compared, so some of the difference between them may not be a coupling of the spins.", "r²SCAN puts the filled 5f levels of neptunium too high and the empty ones too low, so the real gap may be much wider than r²SCAN's, as it was by 1.5 to 2 eV in our tests of three dioxides.", "With spin–orbit coupling a gap in r²SCAN is usually too narrow, so it needn't be nearer the real one than the gap without."], "caution": "Some of these results are doubtful; see the notes after them.", "structure": {"cell": {"a": 5.821, "b": 5.882, "c": 10.17, "alpha": 84.59, "beta": 73.69, "gamma": 80.35}, "sites": [["Na", "1a", 0, 0, 0], ["Na", "1h", 0.5, 0.5, 0.5], ["Na", "2i", 0.1685, 0.4782, 0.8275], ["Na", "2i", 0.3232, 0.0151, 0.6729], ["Li", "2i", 0.2855, 0.7424, 0.2597], ["Np", "2i", 0.0829, 0.2502, 0.4162], ["Np", "2i", 0.4157, 0.252, 0.0834], ["O", "2i", 0.0645, 0.1485, 0.2133], ["O", "2i", 0.1153, 0.3905, 0.607], ["O", "2i", 0.2466, 0.6075, 0.0315], ["O", "2i", 0.258, 0.8869, 0.4569], ["O", "2i", 0.3967, 0.1121, 0.8852], ["O", "2i", 0.4274, 0.3714, 0.2861]], "relaxed_in": "r²SCAN", "starting_structure": "a calculated one from the Alexandria database"}, "values": {"magnetic_order": "antiferromagnetic", "kind_of_order_is_decided_in_this_method": true, "net_moment_μB_per_formula_unit": 0.0, "site_moments_μB": {"Np1": [2.59, -2.59], "Np2": [2.58, -2.58]}, "with_spin_orbit": {"sizes_of_spin_moments_μB": {"Np": 2.45}}, "without_it_on_the_same_k_points": {"sizes_of_spin_moments_μB": {"Np": 2.59}}, "list_of_orders": [{"order": "the ground state's order (spins opposed in 1/3 of the Np–Np pairs at 3.39 Å and 1/8 at 5.82 Å)", "energy_meV_per_magnetic_atom": -116}, {"order": "parallel spins", "energy_meV_per_magnetic_atom": 0}, {"order": "spins opposed in none of the Np–Np pairs at 3.39 Å and all at 5.82 Å", "energy_meV_per_magnetic_atom": 0.3}, {"order": "spins opposed in 1/3 of the Np–Np pairs at 3.39 Å and none at 5.82 Å", "energy_meV_per_magnetic_atom": 15.7}, {"order": "spins opposed in all of the Np–Np pairs at 3.39 Å and half at 5.82 Å", "energy_meV_per_magnetic_atom": 45}]}, "ground_state": {"method": "r²SCAN", "program": "dft", "energy_above_hull_meV_per_atom": 21}, "notes_on_the_results": {"notes": ["By their coarse meshes of k-points, the list's energies can be several meV off.", "The crystal's relaxation began in space group C2/m with 12 atoms in the primitive cell, and didn't keep that symmetry.", "Spins are parallel out to 3.38 Å, and opposed in half of the Np1–Np1 pairs at 3.40 Å and in all of the Np2–Np2 pairs at 3.41 Å. The spins form (010) layers 2.9 Å apart, two up and two down.", "This is the lowest state found from 14 collinear starts. The list's distances and energies, per Np, are from rougher runs with fewer k-points, on the structure relaxed from parallel spins. With the two compared states relaxed and with the full k-points, this state lies 119 meV per Np below parallel spins. The list leaves out further states, from +15.7 up.", "The ground state's band edges weren't searched for again with spin–orbit coupling, so its gap with that may be too wide."]}}